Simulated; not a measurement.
{"formula": "Sc4Co2Rh", "space_group": "R-3m", "property": "relaxed structure and formation energy", "method": {"name": "r²SCAN", "program": "dft", "known_error": "On magnetic metals in our tests, it missed measured formation enthalpies by 0.08 eV per atom and volumes by 2% on average. Its competing phases and elements may have used any of our builds. Put on one zero, their energies agreed within 0.13 meV per atom in nine of ten, but about one magnetic run in fifty ended in another state."}, "notes": ["A learned potential took the relaxation's first steps, and DFT finished it. No distortion of lower symmetry was looked for, except any that an order of spins or orbitals brings, so the crystal may be unstable against one.", "The hull is built from a list of measured and predicted phases of these elements, in the same method. Most of those were relaxed by a learned potential and then loosely by DFT, which in a few left the potential's cell as it was.", "In our tests the cohesive energies of 22 transition metals missed by 0.4 eV per atom on average, and a compound carries its elements' errors in proportion.", "The states at the Fermi level are averaged over about 0.1 eV.", "A label such as Sc1 counts that element's sites, in the structure's order.", "The formation energy is relative to hcp Sc (ferromagnetic in r²SCAN, unlike the real metal; the moments lower that metal by about 40 meV per Sc atom), ferromagnetic fcc Co (lower in r²SCAN than its usual form) and fcc Rh.", "Our list of phases has no other structure of this formula, so none was compared.", "r²SCAN puts the magnetic metals Cr, Fe and Co too low in energy beside many of their compounds, so one that has been made can seem unstable, most of all where that element is among its competing phases. In our tests, the formation energies of CoSb, Co₂P, Zr₂Co, HfCo₂, FeGe, FeSi and Cr₃Si lay about 0.1 to 0.2 eV per atom above measured ones, but those of Pt's alloys with Cr or Fe (CrPt₃, FePt, FePt₃ and Fe₃Pt) lay about as far below."], "caution": "Some of these results are doubtful; see the notes after them.", "structure": {"cell": {"a": 4.44, "c": 21.595}, "sites": [["Sc", "6c", 0, 0, 0.1274], ["Sc", "6c", 0, 0, 0.3789], ["Co", "6c", 0, 0, 0.2531], ["Rh", "3a", 0, 0, 0]], "relaxed_in": "r²SCAN", "before_relaxation": {"source": "a calculated one from the Alexandria database", "space_group": "R-3m", "cell": {"a": 4.431, "c": 21.693}, "sites": [["Sc", "6c", 0, 0, 0.1278], ["Sc", "6c", 0, 0, 0.3796], ["Co", "6c", 0, 0, 0.2525], ["Rh", "3a", 0, 0, 0]]}}, "values": {"formation_energy_eV_per_atom": -0.375, "energy_above_hull_meV_per_atom": 110, "cohesive_energy_eV_per_atom": 4.8, "band_gap_eV": 0.0, "states_at_fermi_level_per_eV_per_atom": 0.34, "unenhanced_sommerfeld_coefficient_mJ_per_K2_per_mol_of_atoms": 0.8, "density_g_per_cm3": 5.41, "volume_Å3_per_atom": 17.55, "magnetic_order": "antiferromagnetic", "kind_of_order_is_decided_in_this_method": true, "net_moment_μB_per_formula_unit": 0.0, "dimensions_of_bonding": 3, "is_polar": false, "nearest_neighbours_Å": {"Sc–Co": 2.67, "Sc–Rh": 2.75}, "neighbours": {"Sc1": "4 Co (1 at 2.71 and 3 at 2.76 Å), 1 Rh at 2.75 Å and 6 Sc (3 at 3.07 and 3 at 3.11 Å)", "Sc2": "4 Co (3 at 2.67 and 1 at 2.72 Å), 3 Rh at 2.75 Å and 6 Sc (3 at 3.11 and 3 at 3.23 Å)", "Co": "8 Sc at 2.67 to 2.76 Å and 3 Rh at 3.09 Å", "Rh": "8 Sc at 2.75 Å and 6 Co at 3.09 Å"}, "lowest_mixture_of_other_formulas": [{"formula": "ScCo", "space_group": "Pm-3m", "share_of_atoms": 0.449, "formation_energy_eV_per_atom": -0.295, "structure_is_from": "the Materials Project"}, {"formula": "Sc11Rh4", "space_group": "Fm-3m", "share_of_atoms": 0.306, "formation_energy_eV_per_atom": -0.601, "structure_is_by_analogy": true}, {"formula": "Sc2CoRh", "space_group": "P4/mmm", "share_of_atoms": 0.245, "formation_energy_eV_per_atom": -0.689, "structure_is_from": "Alexandria"}], "energy_above_that_mixture_meV_per_atom": 110}, "notes_on_the_results": {"notes": ["Only some starts reach its moments, and DFT often gives such a metal moments that the real one lacks, so this one's may not be real.", "In its magnetic order, a distortion strains the crystal by up to 0.5%, which is averaged out in the structure that is given."]}, "run_times": {"relaxation_and_ground_state": ["The learned potential PET-OMat, first guess at the structure, which DFT may not use (7 atoms): 8 s on 4 vCPUs (Intel Xeon).", "r²SCAN single point, 8 runs (7 atoms): from 9 s (392 k-points, light settings) to 30 s (392 k-points, spin-polarised, light settings) on 4 vCPUs (AMD EPYC), summing to 2.2 min.", "r²SCAN single point, 8 runs (14 atoms): from 9 s to 29 s (both of those: 196 k-points, spin-polarised, light settings) on 16 vCPUs (AMD EPYC), summing to 2.5 min.", "r²SCAN relaxation, 2 runs (7 atoms, 338 k-points): 14 s (5 steps) and 17 s (6 steps) on 4 vCPUs (AMD EPYC).", "r²SCAN relaxation (14 atoms, 144 k-points, spin-polarised, 5 steps): 22 s on 16 vCPUs (AMD EPYC).", "r²SCAN single point with band energies (14 atoms, 378 k-points, bands at 265 k-points, spin-polarised): 62 s on 16 vCPUs (AMD EPYC).", "Together these used 74 vCPU-minutes."]}}